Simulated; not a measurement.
{"series": "XPS lines: one dangling bond's passivants (at H165, a dangling bond on Ga, backed by three N) in a stack of Al₂SiO₅ on GaN(0001), by the passivant", "what_changes": "the passivant. The atom with the hole differs too, as each member says", "about": "These values are gathered from the members' own records, and the series may have further members that aren't given here. A pair of members is compared in the methods that have both. The methods disagree on it if two put it in opposite orders, each by more than any stated margin, and it's otherwise too close to tell if one is within that margin. Signs are counted likewise. A percentage is null where the mean size is within the margin. Agreement between methods doesn't show that they're right.", "quantities": [{"quantity": "the change that the defect makes in an atom's Ga 2p binding energy, in eV, with the defect in charge 0", "methods_and_checks": ["XPS binding energies by ΔSCF in VASP 6.6.1, with plane waves to 420 eV and PAW potentials, in the screened hybrid HSE06, the meta-GGA r²SCAN and the GGA PBEsol, each self-consistent. A binding energy is the total energy with one core electron taken from one atom, less the ground state's, with the atoms held. The valence electrons relax about the hole. The hole is spherical and has no spin, and the other core electrons are frozen, so there are no multiplets, spin–orbit splittings, satellites or widths. The structures were relaxed beforehand in our DFT code's HSE06. The runs have the one k-point (¼, ¼, ¼). The electron leaves the cell, and the hole's periodic images are removed by this study's own solution of Komsa and Pasquarello's model, with the layers' calculated optical permittivities. That leaves a lone hole at its nearest interface, with the thick layer on each side going on for ever, and with any layer of under 8.5 Å between them as it is. No layer has free carriers. The defect has the lowest form that a search found near its site, from starts that were built by rule or proposed by learned potentials. It's named as it was built, and its bonds show what it became. Only a few of the added and near atoms have a hole. Most near ones were picked for a bond to an added atom or for the largest change of their potential in our DFT code, so they aren't typical. Each charge has the spin that a search for lower electronic states found in our DFT code, and keeps it with the hole. Of the charges that stayed at the defect, those given are up to three that HSE06 has lowest as the Fermi level crosses the gap of GaN, with the one at its top, and the neutral one of a bare O vacancy. None under −4 was tried, and those over +4 only for some impurities and added protons. The defect's own images are removed by that model too, with static permittivities, and its cell is lined up with the clean stack at the far atoms. Each binding energy is calculated as a difference from the same line in a gas. A shift uses no measured value. The valence edge of GaN is its bulk's, at the layer's middle in the clean stack, in each functional's own bands, and a crystal's includes spin–orbit coupling. Its distance from this cell's last filled level is our DFT code's, with r²SCAN's for PBEsol. A measurement from the Fermi level is higher by that level's height over the edge. Against measurements, this study's HSE06 values (r²SCAN's at metals) were off on average by 0.32 eV (28.4%) in 55 shifts of atoms at interfaces or defects (with the right sign in 50 of the 51 of 0.3 eV or more), 0.33 eV (12.1%) in 16 shifts between layers (with the right sign in 16 of the 16 of 0.3 eV or more) and 0.42 eV (42% of a typical shift of 1 eV) in 38 lines counted from another element's or from a metal's Fermi level. Our marks are 25% with nine right signs in ten for each of the first two groups, and 0.5 eV for the third. By those, the first misses. Without GeO₂'s values, whose miss led us to change Ge's PAW file, the first group was 0.29 eV (26.6%) off, and the first misses. 49 more measured values have no calculated one. A measured peak's assignment to a bonding is itself often inferred, and some were measured on another shell, as Ga's and Ge's 3d. Of the shifts in the first two groups, Ga's 6 were 0.39 eV (55%) off, too small. As a test of the frozen core, HSE06's shifts between gas molecules were set against all-electron ΔSCF in PySCF: Ga 2p was, on average over 2 shifts, 0.08 eV (5%) too large. Each value is one atom's, in one small model, and atoms of one bonding differ by a few tenths of an eV in a glass. The core is frozen but for the hole."], "members": [{"member": "a dangling bond on Ga, backed by three N, with Cl (built at H165), 0.1 Å into the GaN from interface 1: Ga150, bonded to the added Cl, with bonds to three N and one Cl", "note": "With the defect in charge 0, 9 bonds beyond the defect's own atoms have formed or broken, so the changes include a rearrangement of the stack."}, {"member": "a dangling bond on Ga, backed by three N, with F (built at H165), 0.2 Å into the GaN from interface 1: Ga150, bonded to the added F, with bonds to three N and one F", "HSE06": 0.78}, {"member": "a dangling bond on Ga, backed by three N, with OH (built at H165), 0.2 Å into the amorphous Al₂SiO₅ from interface 1: Ga150, bonded to the added O, with bonds to three N and one O", "HSE06": 0.71, "r²SCAN": 0.65, "PBEsol": 0.63}]}, {"quantity": "the change that the defect makes in an atom's O 1s binding energy, in eV, with the defect in charge 0", "methods_and_checks": ["XPS binding energies by ΔSCF in VASP 6.6.1, with plane waves to 420 eV and PAW potentials, in the screened hybrid HSE06, the meta-GGA r²SCAN and the GGA PBEsol, each self-consistent. A binding energy is the total energy with one core electron taken from one atom, less the ground state's, with the atoms held. The valence electrons relax about the hole. The hole is spherical and has no spin, and the other core electrons are frozen, so there are no multiplets, spin–orbit splittings, satellites or widths. The structures were relaxed beforehand in our DFT code's HSE06. The runs have the one k-point (¼, ¼, ¼). The electron leaves the cell, and the hole's periodic images are removed by this study's own solution of Komsa and Pasquarello's model, with the layers' calculated optical permittivities. That leaves a lone hole at its nearest interface, with the thick layer on each side going on for ever, and with any layer of under 8.5 Å between them as it is. No layer has free carriers. The defect has the lowest form that a search found near its site, from starts that were built by rule or proposed by learned potentials. It's named as it was built, and its bonds show what it became. Only a few of the added and near atoms have a hole. Most near ones were picked for a bond to an added atom or for the largest change of their potential in our DFT code, so they aren't typical. Each charge has the spin that a search for lower electronic states found in our DFT code, and keeps it with the hole. Of the charges that stayed at the defect, those given are up to three that HSE06 has lowest as the Fermi level crosses the gap of GaN, with the one at its top, and the neutral one of a bare O vacancy. None under −4 was tried, and those over +4 only for some impurities and added protons. The defect's own images are removed by that model too, with static permittivities, and its cell is lined up with the clean stack at the far atoms. Each binding energy is calculated as a difference from the same line in a gas, and put on an absolute scale by the measured O 1s at 539.9 eV in H₂O (as given in Huang, J. Chem. Theory Comput., 20, 7990, 2024). A shift uses no measured value. The valence edge of GaN is its bulk's, at the layer's middle in the clean stack, in each functional's own bands, and a crystal's includes spin–orbit coupling. Its distance from this cell's last filled level is our DFT code's, with r²SCAN's for PBEsol. A measurement from the Fermi level is higher by that level's height over the edge. Against measurements, this study's HSE06 values (r²SCAN's at metals) were off on average by 0.32 eV (28.4%) in 55 shifts of atoms at interfaces or defects (with the right sign in 50 of the 51 of 0.3 eV or more), 0.33 eV (12.1%) in 16 shifts between layers (with the right sign in 16 of the 16 of 0.3 eV or more) and 0.42 eV (42% of a typical shift of 1 eV) in 38 lines counted from another element's or from a metal's Fermi level. Our marks are 25% with nine right signs in ten for each of the first two groups, and 0.5 eV for the third. By those, the first misses. Without GeO₂'s values, whose miss led us to change Ge's PAW file, the first group was 0.29 eV (26.6%) off, and the first misses. 49 more measured values have no calculated one. A measured peak's assignment to a bonding is itself often inferred, and some were measured on another shell, as Ga's and Ge's 3d. Of the shifts in the first two groups, O's 12 were 0.50 eV (32.1%) off. As a test of the frozen core, HSE06's shifts between gas molecules were set against all-electron ΔSCF in PySCF: O 1s was, on average over 15 shifts, 0.02 eV (1%) off. Each value is one atom's, in one small model, and atoms of one bonding differ by a few tenths of an eV in a glass. The core is frozen but for the hole."], "members": [{"member": "a dangling bond on Ga, backed by three N, with Cl (built at H165), 0.1 Å into the GaN from interface 1: O175, 3.1 Å from the defect's centre, with bonds to two Al and one Si", "note": "With the defect in charge 0, 9 bonds beyond the defect's own atoms have formed or broken, so the changes include a rearrangement of the stack."}, {"member": "a dangling bond on Ga, backed by three N, with F (built at H165), 0.2 Å into the GaN from interface 1: O198, 3.3 Å from the defect's centre, with bonds to one Al and one Si", "HSE06": -0.23, "r²SCAN": -0.23, "PBEsol": -0.23}, {"member": "a dangling bond on Ga, backed by three N, with OH (built at H165), 0.2 Å into the amorphous Al₂SiO₅ from interface 1: O198, 3.1 Å from the defect's centre, with bonds to two Al and one Si", "HSE06": 0.47, "r²SCAN": 0.46, "PBEsol": 0.46}]}, {"quantity": "the change that the defect makes in an atom's Al 2p binding energy, in eV, with the defect in charge 0", "methods_and_checks": ["XPS binding energies by ΔSCF in VASP 6.6.1, with plane waves to 420 eV and PAW potentials, in the screened hybrid HSE06, the meta-GGA r²SCAN and the GGA PBEsol, each self-consistent. A binding energy is the total energy with one core electron taken from one atom, less the ground state's, with the atoms held. The valence electrons relax about the hole. The hole is spherical and has no spin, and the other core electrons are frozen, so there are no multiplets, spin–orbit splittings, satellites or widths. The structures were relaxed beforehand in our DFT code's HSE06. The runs have the one k-point (¼, ¼, ¼). The electron leaves the cell, and the hole's periodic images are removed by this study's own solution of Komsa and Pasquarello's model, with the layers' calculated optical permittivities. That leaves a lone hole at its nearest interface, with the thick layer on each side going on for ever, and with any layer of under 8.5 Å between them as it is. No layer has free carriers. The defect has the lowest form that a search found near its site, from starts that were built by rule or proposed by learned potentials. It's named as it was built, and its bonds show what it became. Only a few of the added and near atoms have a hole. Most near ones were picked for a bond to an added atom or for the largest change of their potential in our DFT code, so they aren't typical. Each charge has the spin that a search for lower electronic states found in our DFT code, and keeps it with the hole. Of the charges that stayed at the defect, those given are up to three that HSE06 has lowest as the Fermi level crosses the gap of GaN, with the one at its top, and the neutral one of a bare O vacancy. None under −4 was tried, and those over +4 only for some impurities and added protons. The defect's own images are removed by that model too, with static permittivities, and its cell is lined up with the clean stack at the far atoms. Each binding energy is calculated as a difference from the same line in a gas, and put on an absolute scale by the measured Al 2p at 79.33 eV in Al(C₅H₇O₂)₃ (as given in Schaaf, Lawrence Berkeley Laboratory preprint LBL-4176, 1975, on an old scale that is probably about 0.2 eV low). A shift uses no measured value. The valence edge of GaN is its bulk's, at the layer's middle in the clean stack, in each functional's own bands, and a crystal's includes spin–orbit coupling. Its distance from this cell's last filled level is our DFT code's, with r²SCAN's for PBEsol. A measurement from the Fermi level is higher by that level's height over the edge. Against measurements, this study's HSE06 values (r²SCAN's at metals) were off on average by 0.32 eV (28.4%) in 55 shifts of atoms at interfaces or defects (with the right sign in 50 of the 51 of 0.3 eV or more), 0.33 eV (12.1%) in 16 shifts between layers (with the right sign in 16 of the 16 of 0.3 eV or more) and 0.42 eV (42% of a typical shift of 1 eV) in 38 lines counted from another element's or from a metal's Fermi level. Our marks are 25% with nine right signs in ten for each of the first two groups, and 0.5 eV for the third. By those, the first misses. Without GeO₂'s values, whose miss led us to change Ge's PAW file, the first group was 0.29 eV (26.6%) off, and the first misses. 49 more measured values have no calculated one. A measured peak's assignment to a bonding is itself often inferred, and some were measured on another shell, as Ga's and Ge's 3d. As a test of the frozen core, HSE06's shifts between gas molecules were set against all-electron ΔSCF in PySCF: Al 2p was, on average over 2 shifts, 0.15 eV (12%) off. Each value is one atom's, in one small model, and atoms of one bonding differ by a few tenths of an eV in a glass. The core is frozen but for the hole."], "members": [{"member": "a dangling bond on Ga, backed by three N, with F (built at H165), 0.2 Å into the GaN from interface 1: Al170, bonded to the added F, with bonds to four O and one F", "HSE06": 0.09, "r²SCAN": 0.09, "PBEsol": 0.06}, {"member": "a dangling bond on Ga, backed by three N, with OH (built at H165), 0.2 Å into the amorphous Al₂SiO₅ from interface 1: Al170, bonded to the added O, with bonds to five O", "HSE06": 0.38, "r²SCAN": 0.38, "PBEsol": 0.33}], "agreement": {"margin": 0.1, "all methods": {"on_each_member's_sign": {"agree": 1, "disagree": 0, "too_close_to_tell": 1}, "on_each_pair's_order": {"agree": 1, "disagree": 0}}, "r²SCAN against HSE06": {"on_each_member's_sign": {"agree": 1, "disagree": 0, "too_close_to_tell": 1}, "on_each_pair's_order": {"agree": 1, "disagree": 0}, "mean_difference": 0.0, "mean_absolute_difference_as_percent_of_the_mean_size": 0.0, "mean_absolute_difference_in_changes_between_members_as_percent_of_their_mean_size": 0.0}, "PBEsol against HSE06": {"on_each_member's_sign": {"agree": 1, "disagree": 0, "too_close_to_tell": 1}, "on_each_pair's_order": {"agree": 1, "disagree": 0}, "mean_difference": -0.04, "mean_absolute_difference_as_percent_of_the_mean_size": 17.0, "mean_absolute_difference_in_changes_between_members_as_percent_of_their_mean_size": 6.9}}}, {"quantity": "the change that the defect makes in an atom's N 1s binding energy, in eV, with the defect in charge 0", "methods_and_checks": ["XPS binding energies by ΔSCF in VASP 6.6.1, with plane waves to 420 eV and PAW potentials, in the screened hybrid HSE06, the meta-GGA r²SCAN and the GGA PBEsol, each self-consistent. A binding energy is the total energy with one core electron taken from one atom, less the ground state's, with the atoms held. The valence electrons relax about the hole. The hole is spherical and has no spin, and the other core electrons are frozen, so there are no multiplets, spin–orbit splittings, satellites or widths. The structures were relaxed beforehand in our DFT code's HSE06. The runs have the one k-point (¼, ¼, ¼). The electron leaves the cell, and the hole's periodic images are removed by this study's own solution of Komsa and Pasquarello's model, with the layers' calculated optical permittivities. That leaves a lone hole at its nearest interface, with the thick layer on each side going on for ever, and with any layer of under 8.5 Å between them as it is. No layer has free carriers. The defect has the lowest form that a search found near its site, from starts that were built by rule or proposed by learned potentials. It's named as it was built, and its bonds show what it became. Only a few of the added and near atoms have a hole. Most near ones were picked for a bond to an added atom or for the largest change of their potential in our DFT code, so they aren't typical. Each charge has the spin that a search for lower electronic states found in our DFT code, and keeps it with the hole. Of the charges that stayed at the defect, those given are up to three that HSE06 has lowest as the Fermi level crosses the gap of GaN, with the one at its top, and the neutral one of a bare O vacancy. None under −4 was tried, and those over +4 only for some impurities and added protons. The defect's own images are removed by that model too, with static permittivities, and its cell is lined up with the clean stack at the far atoms. Each binding energy is calculated as a difference from the same line in a gas, and put on an absolute scale by the measured N 1s at 405.56 eV in NH₃ (as given in Huang, J. Chem. Theory Comput., 20, 7990, 2024). A shift uses no measured value. The valence edge of GaN is its bulk's, at the layer's middle in the clean stack, in each functional's own bands, and a crystal's includes spin–orbit coupling. Its distance from this cell's last filled level is our DFT code's, with r²SCAN's for PBEsol. A measurement from the Fermi level is higher by that level's height over the edge. Against measurements, this study's HSE06 values (r²SCAN's at metals) were off on average by 0.32 eV (28.4%) in 55 shifts of atoms at interfaces or defects (with the right sign in 50 of the 51 of 0.3 eV or more), 0.33 eV (12.1%) in 16 shifts between layers (with the right sign in 16 of the 16 of 0.3 eV or more) and 0.42 eV (42% of a typical shift of 1 eV) in 38 lines counted from another element's or from a metal's Fermi level. Our marks are 25% with nine right signs in ten for each of the first two groups, and 0.5 eV for the third. By those, the first misses. Without GeO₂'s values, whose miss led us to change Ge's PAW file, the first group was 0.29 eV (26.6%) off, and the first misses. 49 more measured values have no calculated one. A measured peak's assignment to a bonding is itself often inferred, and some were measured on another shell, as Ga's and Ge's 3d. As a test of the frozen core, HSE06's shifts between gas molecules were set against all-electron ΔSCF in PySCF: N 1s was, on average over 5 shifts, 0.07 eV (2%) off. Each value is one atom's, in one small model, and atoms of one bonding differ by a few tenths of an eV in a glass. The core is frozen but for the hole."], "members": [{"member": "a dangling bond on Ga, backed by three N, with Ge in place of the Ga (built at H165 and Ga150), 0.6 Å into the GaN from interface 1: N132, bonded to the added Ge, with bonds to three Ga and one Ge", "HSE06": -0.06, "r²SCAN": -0.05, "PBEsol": -0.05}, {"member": "a dangling bond on Ga, backed by three N, with Ge in place of the Ga (built at H165 and Ga150), 0.6 Å into the GaN from interface 1: N134, bonded to the added Ge, with bonds to three Ga and one Ge", "HSE06": -0.01, "r²SCAN": 0.0, "PBEsol": 0.0}, {"member": "a dangling bond on Ga, backed by three N, with Si in place of the Ga (built at H165 and Ga150), 0.7 Å into the GaN from interface 1: N132, bonded to the added Si, with bonds to three Ga and one Si", "HSE06": 0.14, "r²SCAN": 0.16, "PBEsol": 0.16}, {"member": "a dangling bond on Ga, backed by three N, with Si in place of the Ga (built at H165 and Ga150), 0.7 Å into the GaN from interface 1: N134, bonded to the added Si, with bonds to three Ga and one Si", "HSE06": 0.2, "r²SCAN": 0.22, "PBEsol": 0.21}], "agreement": {"margin": 0.1, "all methods": {"on_each_member's_sign": {"agree": 2, "disagree": 0, "too_close_to_tell": 2}, "on_each_pair's_order": {"agree": 4, "disagree": 0, "too_close_to_tell": 2}}, "r²SCAN against HSE06": {"on_each_member's_sign": {"agree": 2, "disagree": 0, "too_close_to_tell": 2}, "on_each_pair's_order": {"agree": 4, "disagree": 0, "too_close_to_tell": 2}, "mean_difference": 0.015, "mean_absolute_difference_as_percent_of_the_mean_size": 14.6, "mean_absolute_difference_in_changes_between_members_as_percent_of_their_mean_size": 4.3}, "PBEsol against HSE06": {"on_each_member's_sign": {"agree": 2, "disagree": 0, "too_close_to_tell": 2}, "on_each_pair's_order": {"agree": 4, "disagree": 0, "too_close_to_tell": 2}, "mean_difference": 0.0125, "mean_absolute_difference_as_percent_of_the_mean_size": 12.2, "mean_absolute_difference_in_changes_between_members_as_percent_of_their_mean_size": 3.2}}}, {"quantity": "the change that the defect makes in an atom's N 1s binding energy, in eV, with the defect in charge +1", "methods_and_checks": ["XPS binding energies by ΔSCF in VASP 6.6.1, with plane waves to 420 eV and PAW potentials, in the screened hybrid HSE06, the meta-GGA r²SCAN and the GGA PBEsol, each self-consistent. A binding energy is the total energy with one core electron taken from one atom, less the ground state's, with the atoms held. The valence electrons relax about the hole. The hole is spherical and has no spin, and the other core electrons are frozen, so there are no multiplets, spin–orbit splittings, satellites or widths. The structures were relaxed beforehand in our DFT code's HSE06. The runs have the one k-point (¼, ¼, ¼). The electron leaves the cell, and the hole's periodic images are removed by this study's own solution of Komsa and Pasquarello's model, with the layers' calculated optical permittivities. That leaves a lone hole at its nearest interface, with the thick layer on each side going on for ever, and with any layer of under 8.5 Å between them as it is. No layer has free carriers. The defect has the lowest form that a search found near its site, from starts that were built by rule or proposed by learned potentials. It's named as it was built, and its bonds show what it became. Only a few of the added and near atoms have a hole. Most near ones were picked for a bond to an added atom or for the largest change of their potential in our DFT code, so they aren't typical. Each charge has the spin that a search for lower electronic states found in our DFT code, and keeps it with the hole. Of the charges that stayed at the defect, those given are up to three that HSE06 has lowest as the Fermi level crosses the gap of GaN, with the one at its top, and the neutral one of a bare O vacancy. None under −4 was tried, and those over +4 only for some impurities and added protons. The defect's own images are removed by that model too, with static permittivities, and its cell is lined up with the clean stack at the far atoms. Each binding energy is calculated as a difference from the same line in a gas, and put on an absolute scale by the measured N 1s at 405.56 eV in NH₃ (as given in Huang, J. Chem. Theory Comput., 20, 7990, 2024). A shift uses no measured value. The valence edge of GaN is its bulk's, at the layer's middle in the clean stack, in each functional's own bands, and a crystal's includes spin–orbit coupling. Its distance from this cell's last filled level is our DFT code's, with r²SCAN's for PBEsol. A measurement from the Fermi level is higher by that level's height over the edge. Against measurements, this study's HSE06 values (r²SCAN's at metals) were off on average by 0.32 eV (28.4%) in 55 shifts of atoms at interfaces or defects (with the right sign in 50 of the 51 of 0.3 eV or more), 0.33 eV (12.1%) in 16 shifts between layers (with the right sign in 16 of the 16 of 0.3 eV or more) and 0.42 eV (42% of a typical shift of 1 eV) in 38 lines counted from another element's or from a metal's Fermi level. Our marks are 25% with nine right signs in ten for each of the first two groups, and 0.5 eV for the third. By those, the first misses. Without GeO₂'s values, whose miss led us to change Ge's PAW file, the first group was 0.29 eV (26.6%) off, and the first misses. 49 more measured values have no calculated one. A measured peak's assignment to a bonding is itself often inferred, and some were measured on another shell, as Ga's and Ge's 3d. As a test of the frozen core, HSE06's shifts between gas molecules were set against all-electron ΔSCF in PySCF: N 1s was, on average over 5 shifts, 0.07 eV (2%) off. Each value is one atom's, in one small model, and atoms of one bonding differ by a few tenths of an eV in a glass. The core is frozen but for the hole."], "members": [{"member": "a dangling bond on Ga, backed by three N, with Ge in place of the Ga (built at H165 and Ga150), 0.9 Å into the GaN from interface 1: N132, bonded to the added Ge, with bonds to three Ga and one Ge", "HSE06": 0.96, "r²SCAN": 0.91, "PBEsol": 0.83}, {"member": "a dangling bond on Ga, backed by three N, with Ge in place of the Ga (built at H165 and Ga150), 0.9 Å into the GaN from interface 1: N134, bonded to the added Ge, with bonds to three Ga and one Ge", "HSE06": 1.06, "r²SCAN": 1.01, "PBEsol": 0.92}, {"member": "a dangling bond on Ga, backed by three N, with Si in place of the Ga (built at H165 and Ga150), 1.0 Å into the GaN from interface 1: N132, bonded to the added Si, with bonds to three Ga and one Si", "HSE06": 1.03, "r²SCAN": 1.0, "PBEsol": 0.94}, {"member": "a dangling bond on Ga, backed by three N, with Si in place of the Ga (built at H165 and Ga150), 1.0 Å into the GaN from interface 1: N134, bonded to the added Si, with bonds to three Ga and one Si", "HSE06": 1.15, "r²SCAN": 1.12, "PBEsol": 1.04}], "agreement": {"margin": 0.1, "all methods": {"on_each_member's_sign": {"agree": 4, "disagree": 0}, "on_each_pair's_order": {"agree": 1, "disagree": 0, "too_close_to_tell": 5}}, "r²SCAN against HSE06": {"on_each_member's_sign": {"agree": 4, "disagree": 0}, "on_each_pair's_order": {"agree": 2, "disagree": 0, "too_close_to_tell": 4}, "mean_difference": -0.04, "mean_absolute_difference_as_percent_of_the_mean_size": 3.8, "mean_absolute_difference_in_changes_between_members_as_percent_of_their_mean_size": null}, "PBEsol against HSE06": {"on_each_member's_sign": {"agree": 4, "disagree": 0}, "on_each_pair's_order": {"agree": 1, "disagree": 0, "too_close_to_tell": 5}, "mean_difference": -0.117, "mean_absolute_difference_as_percent_of_the_mean_size": 11.2, "mean_absolute_difference_in_changes_between_members_as_percent_of_their_mean_size": null}}}, {"quantity": "the change that the defect makes in an atom's N 1s binding energy, in eV, with the defect in charge +2", "methods_and_checks": ["XPS binding energies by ΔSCF in VASP 6.6.1, with plane waves to 420 eV and PAW potentials, in the screened hybrid HSE06, the meta-GGA r²SCAN and the GGA PBEsol, each self-consistent. A binding energy is the total energy with one core electron taken from one atom, less the ground state's, with the atoms held. The valence electrons relax about the hole. The hole is spherical and has no spin, and the other core electrons are frozen, so there are no multiplets, spin–orbit splittings, satellites or widths. The structures were relaxed beforehand in our DFT code's HSE06. The runs have the one k-point (¼, ¼, ¼). The electron leaves the cell, and the hole's periodic images are removed by this study's own solution of Komsa and Pasquarello's model, with the layers' calculated optical permittivities. That leaves a lone hole at its nearest interface, with the thick layer on each side going on for ever, and with any layer of under 8.5 Å between them as it is. No layer has free carriers. The defect has the lowest form that a search found near its site, from starts that were built by rule or proposed by learned potentials. It's named as it was built, and its bonds show what it became. Only a few of the added and near atoms have a hole. Most near ones were picked for a bond to an added atom or for the largest change of their potential in our DFT code, so they aren't typical. Each charge has the spin that a search for lower electronic states found in our DFT code, and keeps it with the hole. Of the charges that stayed at the defect, those given are up to three that HSE06 has lowest as the Fermi level crosses the gap of GaN, with the one at its top, and the neutral one of a bare O vacancy. None under −4 was tried, and those over +4 only for some impurities and added protons. The defect's own images are removed by that model too, with static permittivities, and its cell is lined up with the clean stack at the far atoms. Each binding energy is calculated as a difference from the same line in a gas, and put on an absolute scale by the measured N 1s at 405.56 eV in NH₃ (as given in Huang, J. Chem. Theory Comput., 20, 7990, 2024). A shift uses no measured value. The valence edge of GaN is its bulk's, at the layer's middle in the clean stack, in each functional's own bands, and a crystal's includes spin–orbit coupling. Its distance from this cell's last filled level is our DFT code's, with r²SCAN's for PBEsol. A measurement from the Fermi level is higher by that level's height over the edge. Against measurements, this study's HSE06 values (r²SCAN's at metals) were off on average by 0.32 eV (28.4%) in 55 shifts of atoms at interfaces or defects (with the right sign in 50 of the 51 of 0.3 eV or more), 0.33 eV (12.1%) in 16 shifts between layers (with the right sign in 16 of the 16 of 0.3 eV or more) and 0.42 eV (42% of a typical shift of 1 eV) in 38 lines counted from another element's or from a metal's Fermi level. Our marks are 25% with nine right signs in ten for each of the first two groups, and 0.5 eV for the third. By those, the first misses. Without GeO₂'s values, whose miss led us to change Ge's PAW file, the first group was 0.29 eV (26.6%) off, and the first misses. 49 more measured values have no calculated one. A measured peak's assignment to a bonding is itself often inferred, and some were measured on another shell, as Ga's and Ge's 3d. As a test of the frozen core, HSE06's shifts between gas molecules were set against all-electron ΔSCF in PySCF: N 1s was, on average over 5 shifts, 0.07 eV (2%) off. Each value is one atom's, in one small model, and atoms of one bonding differ by a few tenths of an eV in a glass. The core is frozen but for the hole."], "members": [{"member": "a dangling bond on Ga, backed by three N, with Ge in place of the Ga (built at H165 and Ga150), 1.3 Å into the GaN from interface 1: N132, bonded to the added Ge, with bonds to three Ga and one Ge", "HSE06": 1.95, "r²SCAN": 1.86, "PBEsol": 1.73}, {"member": "a dangling bond on Ga, backed by three N, with Ge in place of the Ga (built at H165 and Ga150), 1.3 Å into the GaN from interface 1: N134, bonded to the added Ge, with bonds to three Ga and one Ge", "HSE06": 2.07, "r²SCAN": 1.98, "PBEsol": 1.83}, {"member": "a dangling bond on Ga, backed by three N, with Si in place of the Ga (built at H165 and Ga150), 1.4 Å into the GaN from interface 1: N132, bonded to the added Si, with bonds to three Ga and one Si", "HSE06": 1.83, "r²SCAN": 1.77, "PBEsol": 1.63}, {"member": "a dangling bond on Ga, backed by three N, with Si in place of the Ga (built at H165 and Ga150), 1.4 Å into the GaN from interface 1: N134, bonded to the added Si, with bonds to three Ga and one Si", "HSE06": 1.96, "r²SCAN": 1.89, "PBEsol": 1.74}], "agreement": {"margin": 0.1, "all methods": {"on_each_member's_sign": {"agree": 4, "disagree": 0}, "on_each_pair's_order": {"agree": 2, "disagree": 0, "too_close_to_tell": 4}}, "r²SCAN against HSE06": {"on_each_member's_sign": {"agree": 4, "disagree": 0}, "on_each_pair's_order": {"agree": 3, "disagree": 0, "too_close_to_tell": 3}, "mean_difference": -0.0775, "mean_absolute_difference_as_percent_of_the_mean_size": 4.0, "mean_absolute_difference_in_changes_between_members_as_percent_of_their_mean_size": 15.1}, "PBEsol against HSE06": {"on_each_member's_sign": {"agree": 4, "disagree": 0}, "on_each_pair's_order": {"agree": 2, "disagree": 0, "too_close_to_tell": 4}, "mean_difference": -0.22, "mean_absolute_difference_as_percent_of_the_mean_size": 11.3, "mean_absolute_difference_in_changes_between_members_as_percent_of_their_mean_size": 16.4}}}]}